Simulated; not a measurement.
{"step": "AlH(acac)* → AlH* + acac*", "abbreviations": {"acac": "acetylacetonate, C5H7O2"}, "face": "θ-CuAl₂(101)", "about": "Part of a network of reactions for the thermal atomic layer deposition of CuAl2 on itself. The slab was cut from the crystal at rev-vdW-DF2's lattice (a = 6.044, c = 4.870 Å), and is 6.3 Å thick, with its lowest 42% of atoms held and Al and Cu outermost. In rev-vdW-DF2 its surface energy is 20% above that of the lowest face that was tried, (001), at chemical potentials midway between those of the film's equilibria with its two neighbouring solids. In rev-vdW-DF2's tests of this slab with Cl, CO and an adatom, a finer k-mesh than the energies' moved an energy of adsorption by up to 0.03 eV (2.5%), a wider cell (where the site was the same) by 0.01 eV (1.1%), and more held layers by 0.11 eV (10.4%), where the percentages are of those energies' mean size. By rev-vdW-DF2's static energies this ending would take up more Al even at the film's Al-poor limit, so a lone fragment here binds to a face that would probably be partly covered. The film is taken to be this form of the crystal, though it may grow in another, or be amorphous.", "method": "Plane-wave PAW DFT in our DFT code. rev-vdW-DF2 made the structures and vibrations, from starts that learned potentials proposed, and r²SCAN+rVV10, optB88-vdW and RPBE are single points on those structures. optB88-vdW is close kin to rev-vdW-DF2, so their agreement shows little, and RPBE has no dispersion, so it binds large fragments too weakly. A star marks what is adsorbed. Each fragment is alone in its cell on a clean face, where a film that grows is crowded and rough. Energies are electronic, with no zero-point energy unless they say so. The slab is Al48Cu24, with its lowest 30 atoms held, in a cell of 1.41 nm² by 25 Å, with a dipole correction. Its k-mesh is 2×2 shifted for structures and 3×3 shifted for energies, which are extrapolated from a Gaussian smearing of 0.2 eV. Each energy had a search for lower electronic states. rev-vdW-DF2's also tested for a magnet, and the other methods have spin only where it found one. Wavenumbers are with the slab held still, so by the reduced mass the stretch of a bond to one of its atoms is too low, by up to about half where that atom is much the lighter. Reactants and products are each at their lowest found, and apart, from runs that aren't among those timed here. Atoms count as bonded within 1.22 times the sum of their covalent radii plus 0.1 Å, and hollows of different stacking aren't told apart.", "search": "The learned potential PET-MAD began 32 scans, and refined the lowest, which it also tried at 24 other places. Another learned potential climbed from 32 copies of the lowest tops. DFT tried 3 of the lowest paths, and a lower one may exist. Moves between sites and conformers are taken to be faster than the step. One calculator jumped between all these structures, which is the likely cause of any warning on its trajectory's energy.", "known_errors": ["Against 15 barriers of small molecules on Ru, Rh, Ir and NiAl, derived from measurements (three are those of functionals that match molecular beams, one of them RPBE), the mean absolute error was 0.41 eV (46% of the mean size) in rev-vdW-DF2, 0.50 (55%) in r²SCAN+rVV10, 0.35 (39%) in optB88-vdW and 0.16 (18%) in RPBE. On average rev-vdW-DF2 put the 7 from the gas 0.56 eV (77%) too low, the 5 splittings on the surface 0.29 eV (31%) too low and the 3 recombinations 0.28 eV (22%) too high. In rev-vdW-DF2, 29 differences between them of over 0.2 eV (0.87 on average) were 58% off, and 86% had the right sign. So rev-vdW-DF2 missed our pass mark (0.2 eV and 25%, with differences under 50% off and 85% right in sign). RPBE met it. Trends between faces are barely tested. No measured case had a halogen, a precursor or a large ligand, or was on Mo or a silicide.", "In all 26 whole reactions that were checked against tabulated enthalpies (of metal halides, carbonyls and RuO₄), all four methods put the way from the gaseous precursor to the film too far uphill, by a mean 1.6 to 1.9 eV a molecule (47% to 57% of the mean size). Their spread doesn't show this error, and how it's shared among the steps is unknown.", "A random 162 steps were searched again on PET-MAD alone, about three times as hard and from another seed. In rev-vdW-DF2 its top was over 0.1 eV lower (about 14% of a typical barrier) in 24, and that much higher in 11. Only 10 of the lower ones were converged saddles that lead to the products, and those were at most 0.5 eV lower.", "As a test of the program alone, VASP made r²SCAN+rVV10 single points on the same structures for 1099 steps of smaller fragments without spin. Its barriers differed from our DFT code's by a mean 0.004 eV (0.6% of their mean size), and by at most 0.03."], "outcome": "The top is a saddle that was converged on DFT's forces, with a negative curvature along its mode. DFT relaxations from its two sides gave the structures before and after it. Those could stop at 0.05 eV/Å, so either may be a shelf and no true minimum.", "top_above_the_reactants_eV": {"rev-vdW-DF2": 1.31, "r²SCAN+rVV10": 1.31, "optB88-vdW": 1.39, "RPBE": 0.86, "range": "0.53 eV, 44% of their mean size (0.08 eV without RPBE)"}, "reaction_energy_eV": {"rev-vdW-DF2": 0.79, "r²SCAN+rVV10": 0.75, "optB88-vdW": 0.92, "RPBE": 0.19, "range": "0.73 eV, 110% of their mean size (0.17 eV without RPBE)", "signs": "agree"}, "rates": {"about": "By transition-state theory, at kT/h over the highest in free energy of the top and the two sides, with no tunnelling, diffusion or count of equivalent paths. Where two fragments meet, a constant is per site, and is to be multiplied by both coverages. The adsorbate's atoms vibrate harmonically on a rigid slab, with imaginary modes and those under 50 cm⁻¹ raised to that, which understates the entropy of what is loosely bound.", "°C": [200, 300, 400], "forward": {"rev-vdW-DF2_zero_point_change_to_the_top_eV": -0.05, "rev-vdW-DF2_prefactor_over_the_top_at_300_°C_per_s": "7.1e+14", "log10_rate_constant_per_s": {"rev-vdW-DF2": [1.3, 3.8, 5.5], "r²SCAN+rVV10": [1.3, 3.7, 5.5], "optB88-vdW": [0.5, 3.1, 4.9], "RPBE": [6.1, 7.7, 8.9], "range": [5.6, 4.6, 4.0], "range_without_RPBE": [0.8, 0.7, 0.6]}}, "backward": {"rev-vdW-DF2_zero_point_change_to_the_top_eV": -0.02, "rev-vdW-DF2_prefactor_over_the_top_at_300_°C_per_s": "4.3e+12", "log10_rate_constant_per_s": {"rev-vdW-DF2": [7.2, 8.2, 8.9], "r²SCAN+rVV10": [6.8, 7.9, 8.6], "optB88-vdW": [7.8, 8.7, 9.3], "RPBE": [5.6, 6.9, 7.7], "range": [2.2, 1.8, 1.6], "range_without_RPBE": [1.0, 0.8, 0.7]}}}, "in_rev-vdW-DF2": {"apart": {"AlH(acac)*": "Al to 2 Al and 1 Cu; O to 1 Al (×2); C to 1 Al", "AlH*": "Al to 5 Al and 1 Cu", "acac*": "O to 1 Al (×2)"}, "along_the_path": {"before": {"eV_against_the_top_on_the_structures_mesh": -0.62, "parting_Al1–O7_Å": 1.92, "bonded": "Al to 2 Al and 1 Cu; O to 1 Al (×2)"}, "top": {"eV_against_the_top_on_the_structures_mesh": 0.0, "parting_Al1–O7_Å": 2.75, "bonded": "Al to 2 Al and 1 Cu; O to 1 Al (×2)"}, "after": {"eV_against_the_top_on_the_structures_mesh": -0.01, "parting_Al1–O7_Å": 3.15, "bonded": "Al to 2 Al and 1 Cu; O to 1 Al (×2)"}}, "at_the_top": {"bonds_to_the_slab_Å": {"Al1–Cu(s)": [2.35], "Al1–Al(s)": [2.7, 2.85], "O7–Al(s)": [1.84], "O15–Al(s)": [1.81]}, "own_bonds_Å": {"C2–C6": 1.49, "C6–O7": 1.31, "C6–C8": 1.4, "C8–C10": 1.4, "C10–C11": 1.5, "C10–O15": 1.29, "Al1–H16": 1.6}, "bader_charge_e": -0.61, "bader_charges_e": {"Al1": 1.2, "C2": 0.01, "C6": 0.69, "O7": -1.38, "C8": -0.02, "C10": 0.74, "C11": 0.01, "O15": -1.37}, "work_function_eV": {"clean": 4.6, "with_it": 3.75}, "d_band_centre_of_the_bonded_atoms_when_clean_eV": -3.3, "largest_move_of_a_slab_atom_Å": 0.31, "wavenumbers_cm-1": "46i 48 54 62 95 111 117 130 149 159 164 209 276 310 353 366 438 466 484 510 611 622 796 930 940 995 1005 1013 1018 1192 1257 1335 1342 1350 1404 1407 1417 1428 1472 1524 1828 2871 2915 2967 2986 3047 3052 3108", "structure_Å": "Al1 0.00 0.00 1.46; C2 2.06 -3.79 3.22; H3 2.24 -4.57 2.45; H4 2.63 -4.03 4.12; H5 0.98 -3.81 3.43; C6 2.44 -2.47 2.63; O7 1.79 -2.09 1.57; C8 3.44 -1.68 3.22; H9 3.88 -2.06 4.14; C10 3.98 -0.48 2.73; C11 5.12 0.19 3.43; H12 5.36 -0.28 4.39; H13 4.89 1.26 3.59; H14 6.01 0.16 2.78; O15 3.57 0.07 1.64; H16 0.37 0.23 3.00; Al(s) 1.17 0.46 -0.92; Cu(s) -0.88 -1.19 -0.36; Al(s) -2.24 0.96 -0.01; Al(s) 0.99 -2.71 0.03; Al(s) 3.73 0.91 0.04"}}, "run_times": ["a search for a fragment's poses with the learned potential PET-MAD (88 atoms): 827 s on 16 vCPUs (AMD EPYC).", "a search for a step's saddles with the learned potential PET-MAD (88 atoms): 1,891 s on 16 vCPUs (Intel Xeon).", "rev-vdW-DF2 search for a saddle and its ends in our DFT code, with the learned potential PET-MAD choosing the steps, 2 runs (88 atoms): 1,392 to 1,834 s each on 16 vCPUs (Intel Xeon).", "rev-vdW-DF2 relaxation of a slab in our DFT code (72 atoms): 53 s on 16 vCPUs (Intel Xeon).", "rev-vdW-DF2 single point on a slab in our DFT code, with a search for lower electronic states, 3 runs (72 to 88 atoms): 18 to 295 s each on 16 vCPUs (AMD EPYC, Intel Xeon).", "r²SCAN+rVV10 single point on a slab in our DFT code, with a search for lower electronic states, 2 runs (72 to 88 atoms): 322 to 463 s each on 16 vCPUs (Intel Xeon).", "optB88-vdW single point on a slab in our DFT code, with a search for lower electronic states, 2 runs (72 to 88 atoms): 32 to 73 s each on 16 vCPUs (AMD EPYC, Intel Xeon).", "RPBE single point on a slab in our DFT code, with a search for lower electronic states, 2 runs (72 to 88 atoms): 27 to 59 s each on 16 vCPUs (AMD EPYC).", "searches for saddles and their ends with a learned potential, and not DFT (88 atoms): 22 s on one shared H100.", "rev-vdW-DF2 force constants of an adsorbate by finite differences in our DFT code, 3 runs (88 atoms): 479 to 928 s each on 16 vCPUs (AMD EPYC, Intel Xeon)."]}